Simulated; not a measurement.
{"title": "K dissolved in hexagonal VN", "series": ["Guests in hexagonal VN, on the V site", "K in conducting nitrides, on a metal's site"], "method": "Plane-wave PAW DFT in our DFT code, in a neutral periodic cell of the ideal crystal, of fixed size, at 0 K, with no zero-point energy or spin–orbit coupling. The learned potential PET-OMat-S 1.0 proposed starting structures, and gives none of the values. r²SCAN relaxed them with quicker settings: a 2×2×2 k-mesh, a smearing of 0.2 eV, coarser grids, larger cores for a host's late metals, and plane waves that fade out around 390 eV. r²SCAN's energies are single points at those structures, on a 6×6×6 mesh (interpolated from a coarser one) with that cutoff at 510 eV and a search for lower electronic and magnetic states, and are extrapolated from a smearing of 0.1 eV to none. PBEsol, RPBE and optB86b-vdW gave single points on the coarse mesh, with spin only where r²SCAN has moments and with those structures stretched to each one's own lattice, and take r²SCAN's correction for the mesh.", "definitions": "A solution energy is that of putting one guest atom in the crystal, and is positive where that costs energy. The guest comes from body-centred cubic K. A removed host atom goes to a reservoir at either of two limits. Each is where the host meets that pure element (body-centred cubic V; N₂ gas) or, if that comes first, where the other element's vacancies cost nothing. Each method has its own limits, which are named as in r²SCAN. These are outer bounds, which ignore antisites, the host's other compounds and any that the guest would form. A relaxation volume is by how much the defect would swell the crystal at a fixed shape (which the bulk modulus also assumes), from the cell's pressure. The strain energy is roughly what that swelling would take off the solution energy, and hasn't been taken off. A route's highest saddle includes the making of any vacancy, and so is its activation energy in equilibrium, along its easiest direction. Routes and sites that aren't listed aren't compared, and may be lower.", "known_errors": "These solution energies haven't been checked against measurements. In compounds, activation energies were on average 51% off the measured ones, and 9 of 10 were too high. That misses our mark for the values. In tests, a final mesh 1.6 times as dense moved 9 solution energies by 0.03 eV on average (0.9% of their size, and 0.06 eV at most). Cells of twice the size moved 15 solution energies by 0.05 eV on average (1.4% of their size, and 0.19 eV at most). VASP in our DFT code's place moved 9 solution energies by 0.01 eV on average (0.3% of their size, and 0.03 eV at most).", "doubts": ["Some of these results are doubtful; see the notes after them."], "host": {"name": "hexagonal VN", "structure": "WC type", "space_group": "P-6m2 (187)", "r²SCAN lattice constants, Å": [2.728, 2.728, 2.633], "r²SCAN bulk modulus, GPa": 359, "supercell": "128 sites, at least 10.53 Å from their images", "formation energy, eV per atom": {"r²SCAN": -1.35, "PBEsol": -1.38, "RPBE": -0.97, "optB86b-vdW": -1.37}, "r²SCAN mean Bader charges, e": {"V": 1.49, "N": -1.49}, "r²SCAN chemical potentials, in eV from the pure elements'": {"V-rich": {"V": 0.0, "N": -2.71}, "N-rich": {"V": -2.71, "N": 0.0}}}, "sites": {"on the V site": {"solution energy, eV": {"against pure V": {"r²SCAN": 9.92, "PBEsol": 9.98, "RPBE": 9.66, "optB86b-vdW": 9.64}, "V-rich": {"r²SCAN": 9.92, "PBEsol": 9.98, "RPBE": 9.66, "optB86b-vdW": 9.64}, "N-rich": {"r²SCAN": 7.21, "PBEsol": 7.22, "RPBE": 7.72, "optB86b-vdW": 6.9}}, "agreement": "r²SCAN, PBEsol, RPBE and optB86b-vdW put its value against pure V from 9.64 to 9.98 eV, a spread of 3% of r²SCAN's value.", "in r²SCAN": {"guest's nearest atoms' distances, Å": {"N": [2.26, 2.26, 2.26, 2.26, 2.26, 2.26], "V": [2.66, 2.66, 2.78, 2.78, 2.79, 2.79, 2.79, 2.79]}, "guest's Bader charge, e": 0.56, "guest's Bader volume, Å³": 10.6, "guest's moment, μB": 0.04, "relaxation volume, Å³": 11.6, "those distances in the perfect crystal, Å": {"N": [2.05, 2.05, 2.05, 2.05, 2.05, 2.05], "V": [2.63, 2.63]}, "guest's distance from the site, Å": 0.0, "largest move of a host atom, Å": 0.21, "strain energy of the fixed cell, eV": 0.14, "atoms around the guest (x y z from it, Å)": "N -1.50 -0.87 -1.45; N -1.50 -0.87 1.45; N 0.00 1.73 -1.45; N 1.50 -0.87 -1.45; N 0.00 1.73 1.45; N 1.50 -0.87 1.45; V 0.00 0.00 -2.66; V 0.00 0.00 2.66; V -1.42 -2.39 0.00; V -2.78 -0.04 0.00; V -1.36 2.43 0.00; V 1.43 -2.39 0.00; V 1.36 2.43 0.00; V 2.79 -0.04 0.00; N 0.00 -3.14 -1.30; N 0.00 -3.14 1.30; N -2.72 1.57 1.30; N -2.72 1.57 -1.30; N 2.72 1.57 -1.30; N 2.72 1.57 1.30"}}}, "compared": {"V-rich": {"each route's highest saddle over the guest on its lowest site, eV": {"by V vacancies": {"r²SCAN": 6.3, "PBEsol": 6.69, "RPBE": 5.66, "optB86b-vdW": 6.47}}}, "N-rich": {"each route's highest saddle over the guest on its lowest site, eV": {"by V vacancies": {"r²SCAN": 3.59, "PBEsol": 3.93, "RPBE": 3.71, "optB86b-vdW": 3.73}}}}, "notes_on_the_results": {"doubts": ["The final run for the guest on the V site fell 0.18 eV into another electronic or magnetic state, and the atoms weren't relaxed again.", "The route by V vacancies has doubts, which its own record lists."]}, "run_times": ["r²SCAN relaxation of the perfect supercell, in our DFT code (128 atoms): 50 s on 16 vCPUs (AMD EPYC).", "r²SCAN single points at the full cutoff, on the fine mesh with a search for lower electronic states, and on the coarse mesh, in our DFT code (128 atoms): 379 s on 32 vCPUs (AMD EPYC).", "single points in PBEsol, RPBE, optB86b-vdW, in our DFT code (128 atoms): 97 s on 8 vCPUs (AMD EPYC).", "relaxations of a reference crystal or molecule in each functional, in our DFT code, 8 runs (1 to 2 atoms): 7 to 26 s each on 8 vCPUs (AMD EPYC).", "a search for single sites' forms with the learned potential PET-OMat-S 1.0, which only proposes structures (128 atoms): 67 s on 4 vCPUs (AMD EPYC).", "r²SCAN relaxations of one site, in our DFT code (128 atoms): 94 s on 8 vCPUs (AMD EPYC 9755).", "r²SCAN single points at the full cutoff, on the fine mesh with a search for lower electronic states, and on the coarse mesh, in our DFT code (128 atoms): 78 s on one H100.", "single points in PBEsol, RPBE, optB86b-vdW, in our DFT code (128 atoms): 32 s on one H100."]}